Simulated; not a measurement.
{"formula": "Cs2ZnGe3Se8", "space_group": "P2_12_12_1", "property": "relaxed structure and ground state", "method": {"name": "r²SCAN+D4", "program": "dft", "in_general": "The crystal is relaxed with density functional theory in a plane-wave PAW code, using r²SCAN+D4, with spin. That is r²SCAN, a meta-GGA functional, with the D4 correction for dispersion forces. DFT starts from a learned potential's guess (PET-MAD or PET-OMat) where that lies near the starting structure, and from the starting structure too where the guess goes far. A few collinear magnetic orders are tried wherever a moment survives, and the relaxation keeps the starting symmetry unless such an order lowers it. All this is at 0 K, for perfectly ordered crystals, without zero-point energy, spin–orbit coupling or a Hubbard U. D4 adds an attraction between pairs of atoms, whose strength goes by their elements, their numbers of neighbours and their estimated charges, and a term for triples. For many elements the pairs' strength can change abruptly with the number of neighbours, which put steps of up to 40 meV per atom in the energies of their measured crystals as we scaled the cells. Such steps turned up with Be, Na, Mg, K, Ca, Cr, Mn, Fe, Co, Ni, Rb, Sr, Tc, Ru, Pd, In, Sn, Cs, Ba, Eu, Re, Os, Tl and Pb, though seldom with some of them. Smaller ones, of up to about 7 meV per atom, also turned up with some of the other elements, most often Mo and W."}, "notes": ["The dispersion term of r²SCAN+D4 can change abruptly with an atom's number of neighbours. As we scaled measured crystals' cells, this put steps of up to 5 meV per atom in the energies of some with Cs. We didn't check this crystal or its elements' references for such a step. One could make its cell and energy wrong."], "values": {"volume_Å3_per_atom": 30.61, "density_g_per_cm3": 4.58, "formation_energy_eV_per_atom": -0.755, "band_gap_eV": 1.76, "least_direct_gap_eV": 1.76, "magnetic_order": "none"}, "structure": {"cell": {"a": 7.604, "b": 12.717, "c": 17.727}, "sites": [["Cs", "4a", 0.2438, 0.1882, 0.3492], ["Cs", "4a", 0.2479, 0.1236, 0.9465], ["Zn", "4a", 0.0094, 0.9978, 0.6516], ["Ge", "4a", 0.0097, 0.5206, 0.3474], ["Ge", "4a", 0.2353, 0.5511, 0.6789], ["Ge", "4a", 0.2381, 0.5588, 0.0175], ["Se", "4a", 0.003, 0.8989, 0.0474], ["Se", "4a", 0.0046, 0.9052, 0.2608], ["Se", "4a", 0.0149, 0.1132, 0.7633], ["Se", "4a", 0.0184, 0.1138, 0.5395], ["Se", "4a", 0.2344, 0.3692, 0.6417], ["Se", "4a", 0.2401, 0.1264, 0.1507], ["Se", "4a", 0.24, 0.3752, 0.8451], ["Se", "4a", 0.2409, 0.3769, 0.0537]], "relaxed_in": "r²SCAN+D4", "starting_structure": "a measured one from the Crystallography Open Database", "before_relaxation": {"space_group": "P2_12_12_1", "cell": {"a": 7.576, "b": 12.619, "c": 17.654}, "sites": [["Cs", "4a", 0.2452, 0.1851, 0.3484], ["Cs", "4a", 0.2486, 0.1255, 0.9464], ["Zn", "4a", 0.0125, 0.9973, 0.6516], ["Ge", "4a", 0.0114, 0.5195, 0.3476], ["Ge", "4a", 0.2362, 0.549, 0.679], ["Ge", "4a", 0.2377, 0.5607, 0.0168], ["Se", "4a", 0.003, 0.8973, 0.0482], ["Se", "4a", 0.0045, 0.9037, 0.2612], ["Se", "4a", 0.0162, 0.1115, 0.7648], ["Se", "4a", 0.0212, 0.1159, 0.5392], ["Se", "4a", 0.2362, 0.367, 0.6411], ["Se", "4a", 0.2372, 0.1281, 0.1502], ["Se", "4a", 0.2383, 0.3751, 0.8447], ["Se", "4a", 0.241, 0.379, 0.0536]]}}, "measured": ["Measured at an unlisted temperature: a = 7.576 Å, b = 12.619 Å and c = 17.654 Å (Morris et al., Chemistry of Materials, 2013; COD 4001807). The relaxed volume is 1.6% larger. In the measured cell, the relaxed fractional coordinates put every atom within 0.05 Å of its measured place."], "notes_on_the_results": {"notes": ["Relaxed Cs₂ZnGe₃Se₈: space group P2_12_12_1, 56 atoms in the primitive cell, 30.61 Å³ per atom, 4.58 g/cm³", "Neighbours: Cs1 has 11 Se at 3.61 to 4.51 Å, 1 Cs at 4.32 Å, 5 Ge at 4.39 to 4.66 Å and 1 Zn at 4.48 Å [2 more Se at 5.17 to 5.22 Å]. Cs2 has 9 Se at 3.62 to 3.87 Å. Zn has 4 Se (1 at 2.46, 2 at 2.47 and 1 at 2.48 Å) [ZnSe₄ tetrahedron, angles 101 to 115°]. Ge1, Ge2 and Ge3 have 4 Se at 2.30 to 2.43 Å [GeSe₄ tetrahedron, angles 96 to 117°]. Se1 and Se2 have 2 Ge at 2.38 to 2.43 Å (100 to 101° apart) and 3 Cs at 3.75 to 4.33 Å. Se3 has 1 Ge at 2.30 Å, 1 Zn at 2.47 Å (Ge–Se–Zn 98°) and 3 Cs (1 at 3.70, 1 at 3.82 and 1 at 4.51 Å). Se4 has 1 Ge at 2.31 Å, 1 Zn at 2.48 Å (Ge–Se–Zn 99°) and 3 Cs (1 at 3.82, 1 at 3.87 and 1 at 3.90 Å). Se5 has 2 Ge at 2.39 and 2.41 Å (83° apart) and 2 Cs at 3.80 and 3.94 Å. Se6 has 1 Ge at 2.33 Å, 1 Zn at 2.47 Å (Ge–Se–Zn 105°) and 2 Cs at 3.61 and 3.62 Å. Se7 has 1 Ge at 2.32 Å, 1 Zn at 2.46 Å (Ge–Se–Zn 106°) and 1 Cs at 3.67 Å. Se8 has 2 Ge at 2.40 and 2.41 Å (83° apart) and 3 Cs (1 at 3.74, 1 at 3.75 and 1 at 3.86 Å). The shortest Ge–Ge distance is 3.19 Å and Zn–Ge 3.60 Å.", "Formation energy: −0.755 eV per atom, from bcc Cs (space group Im-3m), hcp Zn (space group P6_3/mmc), Ge (space group Fd-3m) and trigonal Se (space group P3_121).", "Magnetism: no moments survive from a start with parallel spins.", "Band gap (r²SCAN+D4): 1.76 eV, direct, at a point near k = (0, 0.11, 0). Here k is in the reciprocal axes of the conventional cell."]}, "run_times": {"this_calculation": ["The learned potential PET-MAD, first guess at the structure, which DFT may not use (56 atoms): 11 s on 4 vCPUs (Intel Xeon).", "r²SCAN+D4 single point, 2 runs (56 atoms): 47 s (6 k-points, spin-polarised) and 86 s (45 k-points) on 16 vCPUs (AMD EPYC).", "r²SCAN+D4 relaxation (56 atoms, 6 k-points, 6 steps): 57 s on 16 vCPUs (AMD EPYC).", "r²SCAN+D4 single point with band energies, 3 runs (56 atoms, 8 k-points): from 45 s (bands at 8 k-points) to 77 s (bands at 27 k-points) on 16 vCPUs (AMD EPYC), summing to 3.1 min.", "Together these used 1.7 vCPU-hours."]}}